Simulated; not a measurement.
{"formula": "AuCl3", "space_group": "P2_1/c", "property": "relaxed structure and ground state", "method": {"name": "PBE", "program": "dft", "in_general": "The crystal is relaxed with density functional theory in a plane-wave PAW code, using PBE, a GGA functional, with spin. DFT starts from a learned potential's guess (PET-MAD or PET-OMat) where that lies near the starting structure, and from the starting structure too where the guess goes far. A few collinear magnetic orders are tried wherever a moment survives, and the relaxation keeps the starting symmetry unless such an order lowers it. All this is at 0 K, for perfectly ordered crystals, without zero-point energy, spin–orbit coupling, a Hubbard U or long-range dispersion forces."}, "caution": "Some of these results are doubtful; see the notes after them.", "structure": {"cell": {"a": 7.075, "b": 11.911, "c": 7.316, "beta": 117.01}, "sites": [["Au", "4e", 0.0428, 0.0863, 0.2085], ["Cl", "4e", 0.171, 0.6582, 0.164], ["Cl", "4e", 0.2489, 0.0046, 0.0627], ["Cl", "4e", 0.3325, 0.1692, 0.461]], "relaxed_in": "PBE", "starting_structure": "a measured one from the Crystallography Open Database", "before_relaxation": {"space_group": "P2_1/c", "cell": {"a": 6.57, "b": 11.04, "c": 6.44, "beta": 113.3}, "sites": [["Au", "4e", 0.0415, 0.0868, 0.2337], ["Cl", "4e", 0.18, 0.662, 0.105], ["Cl", "4e", 0.258, 0.003, 0.059], ["Cl", "4e", 0.335, 0.169, 0.509]]}}, "values": {"volume_Å3_per_atom": 34.33, "density_g_per_cm3": 3.67, "formation_energy_eV_per_atom": -0.332, "band_gap_eV": 1.41, "least_direct_gap_eV": 1.44, "magnetic_order": "none"}, "measured": ["Measured at an unlisted temperature: a = 6.570 Å, b = 11.040 Å, c = 6.440 Å and β = 113.30° (Clark et al., Acta Crystallographica, 1958; COD 2310075). The relaxed volume is 28.0% larger. In the measured cell, the relaxed fractional coordinates put the farthest atom 0.41 Å from its measured place."], "notes_on_the_results": {"notes": ["Relaxed AuCl₃: space group P2_1/c, 16 atoms in the primitive cell, 34.33 Å³ per atom, 3.67 g/cm³", "Neighbours: Au has 4 Cl (2 at 2.27, 1 at 2.37 and 1 at 2.38 Å) [AuCl₄ square, angles 85 to 92°]. Cl1 has 1 Au at 2.27 Å. Cl2 has 2 Au at 2.37 and 2.38 Å (95° apart). Cl3 has 1 Au at 2.27 Å. The shortest Au–Au distance is 3.50 Å.", "The strongest bonds, judged by their lengths, form separate Au₂Cl₆ groups, and the shortest contact between those is Au–Cl at 3.90 Å.", "DFT ends in this structure both from the starting structure and from a learned potential's guess.", "Formation energy: −0.332 eV per atom, from fcc Au (space group Fm-3m) and Cl₂ molecules.", "Magnetism: no moments survive from a start with parallel spins.", "Band gap (PBE): 1.41 eV, indirect, from the zone-boundary point k = (0.5, 0, 0) to a point near k = (0.39, 0, −0.51). The least direct gap is 1.44 eV, at the zone-boundary point k = (0.5, 0, 0). Here k is in the reciprocal axes of the conventional cell."], "on_the_method": {"caveats": ["Its layers, chains or molecules are all but unbound in this functional, so its volume probably depends on where the relaxation stopped."]}}, "run_times": {"this_calculation": ["PBE single point, 2 runs (16 atoms, spin-polarised): 12 s (20 k-points) and 13 s (24 k-points) on 4 vCPUs (AMD EPYC).", "PBE relaxation, 5 runs (16 atoms): from 9 s (12 k-points, 2 steps) to 50 s (20 k-points, 14 steps) on 4 vCPUs (AMD EPYC), summing to 2.3 min.", "PBE relaxation (16 atoms, 90 k-points, 2 steps): 8 s on 16 vCPUs (AMD EPYC).", "PBE single point with band energies, 2 runs (16 atoms, 18 k-points): 9 s (bands at 58 k-points) and 9 s (bands at 49 k-points) on 16 vCPUs.", "PBE single point with band energies (16 atoms, 18 k-points, bands at 11 k-points): 9 s on 4 vCPUs (AMD EPYC).", "Together these used 18 vCPU-minutes."]}}